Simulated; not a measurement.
{"formula": "ScTa2NbC4", "space_group": "P2/m", "property": "plasma frequency and Fermi velocity", "method": {"name": "r²SCAN", "program": "The DFT code and BoltzTraP2 26.3.1", "known_error": "In our tests on 28 metals, its plasma frequencies missed the measured ones by 13% in the median and were mostly too high, most of all in the magnets Fe and FeSn, at 1.7 and 2.6 times the measured."}, "notes": ["BoltzTraP2 interpolated the bands from 1640 irreducible k-points. The sums over the Fermi surface are at 300 K, without spin–orbit coupling. The plasma frequency is Drude's, unscreened. All electrons are taken to have one mean free path λ, which isn't calculated. Correlations that make electrons heavier are left out."], "values": {"plasma_frequency_eV": 5.43, "rms_fermi_velocity_1e5_m_per_s": 6.74, "resistivity_times_mean_free_path_1e-16_ohm_m2": 11.8, "lowest_plasma_frequency_eV": 5.1, "highest_plasma_frequency_eV": 5.76, "resistivity_times_mean_free_path_along_best_axis_1e-16_ohm_m2": 10.6, "resistivity_times_mean_free_path_along_worst_axis_1e-16_ohm_m2": 13.5}, "structure": {"cell": {"a": 5.508, "b": 3.175, "c": 5.506, "beta": 109.22}, "sites": [["Sc", "1a", 0, 0, 0], ["Ta", "1e", 0.5, 0.5, 0], ["Ta", "1g", 0.5, 0, 0.5], ["Nb", "1f", 0, 0.5, 0.5], ["C", "2m", 0.2558, 0, 0.7491], ["C", "2n", 0.2602, 0.5, 0.2577]], "relaxed_in": "r²SCAN", "starting_structure": "a calculated one from the Alexandria database"}, "ground_state": {"method": "r²SCAN", "program": "dft", "energy_above_hull_meV_per_atom": 1, "magnetic_order": "none"}, "notes_on_the_results": {"notes": ["The plasma frequency is 5.76 eV at 13° from [10−1], 5.41 at 13° from [101] and 5.10 along b, with a root mean square of 5.43. On their own k-mesh, these sums have 0.28 states per eV and atom at the Fermi level.", "The resistivity times λ is 10.6 × 10⁻¹⁶ Ω m² at 12° from [10−1], 11.7 at 12° from [101] and 13.5 along b, with a harmonic mean of 11.8."]}, "run_times": {"this_property": ["r²SCAN single point with band energies, 5 runs (8 atoms, 432 k-points): from 8 s (bands at 320 k-points) to 15 s (bands at 1,640 k-points) on 16 vCPUs (AMD EPYC), summing to 51 s.", "BoltzTraP2, band interpolation and Boltzmann transport, 3 runs (8 atoms, 6 bands): from 10 s (666 irreducible k-points) to 16 s (1,640 irreducible k-points) on 4 vCPUs (AMD EPYC), summing to 37 s.", "Together these used 16 vCPU-minutes."]}}